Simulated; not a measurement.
{"formula": "LiUI6", "space_group": "P-31m", "property": "electric field gradients and quadrupole couplings", "method": {"name": "r²SCAN+rVV10", "program": "dft", "known_error": "In our tests on 74 crystals, none a known magnet or with a U, 83 quadrupole couplings lay typically 10% from the measured ones, but small ones can be far off, and in four salts with nearly degenerate d orbitals Fe's Mössbauer splittings were mostly 1.6 to 3 times too large."}, "notes": ["The gradients are for atoms at rest. Vzz is the tensor's principal value of largest size. A coupling is the size of eQVzz/h, for the isotope's tabulated quadrupole moment Q (Stone, IAEA, INDC(NDS)-0833, 2021).", "Spin–orbit coupling is left out, which can move the gradients at and beside U and I. In our tests it moved some heavy elements' by next to nothing, and Bi's in Bi₂Se₃ by over half.", "The gradients are those of the magnetic state, whose order, uneven filling of the orbitals or slight distortion can give a site a gradient or an asymmetry that the structure's symmetry forbids. Where it makes a site's atoms differ, the largest is given. An NQR line leaves out the hyperfine field of that order, which would split it.", "The remaining notes are on the crystal's structure and ground state.", "A partly filled 5f shell has several states in r²SCAN, and a calculation can end in one that is up to 0.1 eV per atom above the lowest, with another gap and another ranking of the magnetic orders.", "The ground state's moments on uranium are the spins alone, without the orbital moments that spin–orbit coupling brings. The real moments on uranium, and their order, may be quite different, or they may vanish.", "r²SCAN puts the filled 5f levels of uranium too high and the empty ones too low, so the real gap may be much wider than r²SCAN's, as it was by 1.5 to 2 eV in our tests of three dioxides.", "r²SCAN+rVV10 can choose the wrong magnetic order, or give one to a crystal that really has none."], "caution": "Some of these results are doubtful; see the notes after them.", "structure": {"cell": {"a": 7.243, "c": 7.032}, "sites": [["Li", "1a", 0, 0, 0], ["U", "1b", 0, 0, 0.5], ["I", "6k", 0.325, 0, 0.2532]], "relaxed_in": "r²SCAN+rVV10", "starting_structure": "a calculated one from the Alexandria database"}, "values": {"sites": {"Li": {"Vzz_1e21_V_per_m2": 0.007, "asymmetry": 0.06, "isotope": "7Li", "quadrupole_coupling_size_MHz": 0.0072, "highest_NQR_line_MHz": 0.0036}, "U": {"Vzz_1e21_V_per_m2": null}, "I": {"Vzz_1e21_V_per_m2": 14.3, "asymmetry": 0.81, "Vzz_axis": "towards a neighbouring U", "isotope": "127I", "quadrupole_coupling_size_MHz": 237, "highest_NQR_line_MHz": 64.8}}}, "ground_state": {"method": "r²SCAN+rVV10", "program": "dft", "energy_above_hull_meV_per_atom": 0, "magnetic_order": "antiferromagnetic"}, "notes_on_the_results": {"notes": ["In 10²¹ V/m², Vzz comes out as −4.37 (asymmetry 0.04) at U. That isn't given as a value, since the f shell may be partly filled, and this calculation can't be relied on for which of its orbitals are filled.", "By Löwdin's projections, I's p orbital along the axis of Vzz holds 1.62 electrons, and the two across it 1.78 each on average. These counts move charge from anions to cations, so they compare only between sites with like neighbours, and to about 0.03 electron. In our tests an imbalance of under 0.2 electron followed the gradient poorly.", "Where the asymmetry is near 1, Vzz's sign and axis say little.", "The remaining notes are on the crystal's structure and ground state.", "The crystal's relaxation began in space group C2/m with 8 atoms in the primitive cell, and ended within 0.03 Å of the higher symmetry of space group P-31m."]}, "run_times": {"this_property": ["r²SCAN+rVV10 single point with electric field gradients (16 atoms, 64 k-points, spin-polarised): 2.6 min on 16 vCPUs (Intel Xeon).", "r²SCAN+rVV10 single point (16 atoms, 64 k-points, spin-polarised): 2.5 min on 16 vCPUs (Intel Xeon).", "Together these used 81 vCPU-minutes."]}}